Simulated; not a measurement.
{"formula": "RbYSnCl6", "space_group": "P312", "property": "refractive index and optical absorption", "method": {"name": "r²SCAN+rVV10 by independent particles, moved to HSE06's gap, without excitons, local fields, phonons or spin–orbit coupling", "program": "dft", "known_error": "In our tests on 54 crystals with direct gaps over 1.2 eV, it missed the refractive index measured below the gap by 3% on average, while Abbe numbers were about a quarter too high, and absorption near the edge was often only half the measured."}, "notes": ["The onsets rest on HSE06's gap, which is too narrow in such halides, and leave out excitons, which lower a real edge and so take back part of that error. In our tests on five, that gap lay from 1.5 eV under the measured edge of absorption to 0.3 above it.", "Coordinates of k are in the reciprocal axes of the conventional cell.", "The remaining notes are on the crystal's structure and ground state.", "The gap of a halide in r²SCAN+rVV10 is typically 25 to 35% too narrow, by our tests.", "With spin–orbit coupling a gap in r²SCAN+rVV10 is usually too narrow, so it needn't be nearer the real one than the gap without."], "caution": "Some of these results are doubtful; see the notes after them.", "values": {"refractive_index_at_long_wavelengths": 1.78, "electronic_permittivity": 3.16, "refractive_index_at_589_nm": 1.83, "refractive_index_at_589_nm_by_polarisation": {"across c": 1.85, "along c": 1.78}, "birefringence_at_long_wavelengths": 0.055, "birefringence_at_589_nm": 0.064, "abbe_number": 22, "onset_of_direct_absorption_at_1_per_μm_eV": 4.82, "onset_above_band_gap_eV": 0.05, "onset_of_direct_absorption_at_10_per_μm_eV": 4.89, "direct_absorption_at_589_nm_per_μm": 0, "efficiency_of_an_ideal_solar_cell_0.5_μm_thick_by_direct_absorption_percent": 0.0}, "structure": {"cell": {"a": 7.216, "c": 6.638}, "sites": [["Rb", "1a", 0, 0, 0], ["Y", "1d", "1/3", "2/3", 0.5], ["Sn", "1f", "2/3", "1/3", 0.5], ["Cl", "6l", 0.0198, 0.3829, 0.2711]], "relaxed_in": "r²SCAN+rVV10", "starting_structure": "a calculated one from the Alexandria database"}, "ground_state": {"method": "r²SCAN+rVV10", "program": "dft", "energy_above_hull_meV_per_atom": 53, "magnetic_order": "none"}, "notes_on_the_results": {"notes": ["Every transition is moved up by 0.63 eV, which makes the least direct gap 4.82 eV, as in HSE06. The band gap in HSE06 is 4.78 eV, and without phonons nothing is absorbed between the two.", "The transition across r²SCAN+rVV10's least direct gap, at a point near k = (0.67, −0.33, 0.23), is allowed: its Kane energy 2|p|²/m is 2.21 eV, as a mean over polarisations (3.3 across c and 0.00 along c).", "The polarisations' onsets lie close together: their spread, from where one reaches 1 per μm to where all do, is 0.07 eV.", "Up to 12 eV, the mean ε₂, smoothed by 0.1 eV, has peaks of 8.4 at 5.1 eV, 5.7 at 7.4 eV, 3.1 at 9.0 eV and 2.6 at 11.1 eV.", "Spin–orbit coupling, which is left out, narrows the least direct gap by 0.23 eV, and may move the onsets by as much."]}, "run_times": {"this_property": ["HSE06 single point with band energies (9 atoms, 3×3×3 k-mesh, bands at 5 k-points): 11 s on 16 vCPUs (AMD EPYC).", "r²SCAN+rVV10 single point with independent-particle optics (9 atoms, 80 k-points, 95 bands, k·p interpolation between the k-points): 24 s on 4 vCPUs (AMD EPYC).", "r²SCAN+rVV10 single point with independent-particle optics (9 atoms, 80 k-points, 1 k-point for the optics, 30 empty bands): 18 s on 4 vCPUs (AMD EPYC).", "Together these used 5.7 vCPU-minutes."]}}